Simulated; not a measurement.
{"formula": "Sc3ZrRh", "space_group": "C2/m", "property": "relaxed structure and formation energy", "method": {"name": "r²SCAN", "program": "dft", "known_error": "On alloys and other crystals with few anions or none in our tests, it missed measured formation enthalpies by 0.05 eV per atom and volumes by 1.5% on average. Its competing phases and elements may have used any of our builds. Put on one zero, their energies agreed within 0.13 meV per atom in nine of ten, but about one magnetic run in fifty ended in another state."}, "notes": ["A learned potential took the relaxation's first steps, and DFT finished it. No distortion of lower symmetry was looked for, except any that an order of spins or orbitals brings, so the crystal may be unstable against one.", "The hull is built from a list of measured and predicted phases of these elements, in the same method. Most of those were relaxed by a learned potential and then loosely by DFT, which in a few left the potential's cell as it was.", "In our tests the cohesive energies of 22 transition metals missed by 0.4 eV per atom on average, and a compound carries its elements' errors in proportion.", "The states at the Fermi level are averaged over about 0.1 eV.", "A label such as Sc1 counts that element's sites, in the structure's order.", "The formation energy is relative to hcp Sc (ferromagnetic in r²SCAN, unlike the real metal; the moments lower that metal by about 40 meV per Sc atom), ω-Zr (lower in r²SCAN than its usual form) and fcc Rh.", "Our list of phases has no other structure of this formula, so none was compared."], "caution": "Some of these results are doubtful; see the notes after them.", "values": {"formation_energy_eV_per_atom": -0.388, "energy_above_hull_meV_per_atom": 67, "cohesive_energy_eV_per_atom": 5.03, "band_gap_eV": 0.0, "states_at_fermi_level_per_eV_per_atom": 0.94, "unenhanced_sommerfeld_coefficient_mJ_per_K2_per_mol_of_atoms": 2.22, "density_g_per_cm3": 5.19, "volume_Å3_per_atom": 21.07, "magnetic_order": "ferromagnetic", "kind_of_order_is_decided_in_this_method": false, "net_moment_μB_per_formula_unit": 0.42, "dimensions_of_bonding": 3, "is_polar": false, "nearest_neighbours_Å": {"Sc–Rh": 2.69, "Zr–Zr": 3.08}, "neighbours": {"Sc1": "4 Rh (2 at 2.77 and 2 at 2.90 Å), 5 Sc at 3.06 to 3.33 Å and 4 Zr (2 at 3.16 and 2 at 3.20 Å)", "Sc2": "2 Rh at 2.69 Å (76° apart), 8 Sc at 3.11 to 3.33 Å and 2 Zr at 3.12 Å", "Sc3": "2 Rh at 2.80 Å (73° apart), 3 Zr (2 at 3.22 and 1 at 3.60 Å) and 8 Sc at 3.22 to 3.41 Å", "Zr": "3 Zr (1 at 3.08 and 2 at 3.33 Å) and 9 Sc at 3.12 to 3.60 Å", "Rh": "8 Sc at 2.69 to 2.90 Å"}, "shortest_distances_of_other_pairs_Å": {"Rh–Rh": 3.33, "Zr–Rh": 3.74}, "lowest_mixture_of_other_formulas": [{"formula": "Sc11Rh4", "space_group": "Fm-3m", "share_of_atoms": 0.75, "formation_energy_eV_per_atom": -0.601, "structure_is_by_analogy": true}, {"formula": "ScZr8", "space_group": "P6/mmm", "share_of_atoms": 0.225, "formation_energy_eV_per_atom": -0.02, "structure_is_by_analogy": true}, {"formula": "Sc", "share_of_atoms": 0.025}], "energy_above_that_mixture_meV_per_atom": 67}, "structure": {"cell": {"a": 17.272, "b": 3.325, "c": 7.521, "beta": 102.67}, "sites": [["Sc", "4i", 0.0039, 0, 0.205], ["Sc", "4i", 0.1814, 0, 0.8818], ["Sc", "4i", 0.1952, 0, 0.3175], ["Zr", "4i", 0.4086, 0, 0.4514], ["Rh", "4i", 0.3984, 0, 0.9425]], "relaxed_in": "r²SCAN", "before_relaxation": {"source": "a calculated one from the Alexandria database", "space_group": "C2/m", "cell": {"a": 17.226, "b": 3.347, "c": 7.488, "beta": 102.64}, "sites": [["Sc", "4i", 0.0037, 0, 0.2072], ["Sc", "4i", 0.1819, 0, 0.8801], ["Sc", "4i", 0.1952, 0, 0.3187], ["Zr", "4i", 0.4074, 0, 0.4511], ["Rh", "4i", 0.3982, 0, 0.9418]]}}, "notes_on_the_results": {"notes": ["The magnetic order is undecided, since the lowest states are too close to rank with confidence. DFT often gives a metal weak moments that the real one lacks, so this one's may not be real."]}, "run_times": {"relaxation_and_ground_state": ["The learned potential PET-MAD, first guess at the structure, which DFT may not use (10 atoms): 11 s on 4 vCPUs (AMD EPYC).", "r²SCAN single point, 2 runs (10 atoms): 16 s (192 k-points, light settings) and 40 s (60 k-points, spin-polarised) on 4 vCPUs (AMD EPYC).", "r²SCAN single point, 12 runs (10 atoms): from 13 s to 60 s (both of those: 192 k-points, spin-polarised, light settings) on 16 vCPUs (AMD EPYC), summing to 5.2 min.", "r²SCAN relaxation, 3 runs (10 atoms): from 17 s (192 k-points, 5 steps) to 46 s (192 k-points, spin-polarised, 6 steps) on 16 vCPUs (AMD EPYC), summing to 87 s.", "r²SCAN single point with band energies (10 atoms, 450 k-points, bands at 333 k-points, spin-polarised): 54 s on 16 vCPUs (AMD EPYC).", "Together these used 2.1 vCPU-hours."]}}